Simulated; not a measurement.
{"formula": "FeNbO3F", "space_group": "P2_1/m", "property": "relaxed structure and formation energy", "method": {"name": "r²SCAN+U (U = 2.5 eV on Fe)", "program": "our DFT code", "known_error": "On oxides and halides with a U in our tests, it missed measured formation enthalpies by 0.03 eV per atom and volumes by 1% on average. Its competing phases and elements may have used any of our builds. Put on one zero, their energies agreed within 0.13 meV per atom in nine of ten, but about one magnetic run in fifty ended in another state."}, "notes": ["The hull is built from a list of measured and predicted phases of these elements, in the same method. Most of those were relaxed by a learned potential and then loosely by DFT, which in a few left the potential's cell as it was.", "The energies of the metals with a U, and of O₂, F₂ and Cl₂, each have a shift that is fitted to measured formation enthalpies.", "In our tests on fluorides of Cr and Co, the method favoured the metal's higher valence by about 0.2 eV per metal atom, which bears on the energy above the hull.", "A label such as O1 counts that element's sites, in the structure's order.", "The formation energy is relative to Fe's fitted energy, bcc Nb, O₂'s fitted energy and F₂'s fitted energy.", "Our list of phases has no other structure of this formula, so none was compared.", "Its gap is called direct or indirect in the zone of the magnetic cell, which is twice as large as the crystal's primitive cell and folds its bands.", "In our tests on oxides, the gap in r²SCAN with a U missed measured ones by 0.5 eV on average, and was about as often too wide as too narrow.", "r²SCAN+U can choose the wrong magnetic order, or give one to a crystal that really has none."], "caution": "Some of these results are doubtful; see the notes after them.", "values": {"formation_energy_eV_per_atom": -2.647, "energy_above_hull_meV_per_atom": 26, "band_gap_eV": 2.22, "gap_is_direct": false, "least_direct_gap_eV": 2.25, "density_g_per_cm3": 4.78, "volume_Å3_per_atom": 12.49, "magnetic_order": "antiferromagnetic", "kind_of_order_is_decided_in_this_method": true, "net_moment_μB_per_formula_unit": 0.0, "dimensions_of_bonding": 3, "is_polar": false, "nearest_neighbours_Å": {"Nb–O": 1.78, "Fe–O": 1.95, "Nb–F": 2.13}, "neighbours": {"Fe": "4 O (1 at 1.95, 1 at 2.02 and 2 at 2.32 Å) and 2 F at 2.25 Å [FeO₄F₂ octahedron, uneven bonds, angles 72 to 110°]", "Nb": "5 O (4 at 1.78 to 1.95 and 1 at 2.38 Å) and 1 F at 2.13 Å [NbO₅F octahedron, uneven bonds, angles 72 to 106°]", "O1": "1 Nb at 1.90 Å and 3 Fe (1 at 2.02 and 2 at 2.32 Å)", "O2": "1 Nb at 1.78 Å and 1 Fe at 1.95 Å (Nb–O–Fe 160°)", "O3": "3 Nb (2 at 1.95 and 1 at 2.38 Å, the nearest two 142° apart)", "F": "1 Nb at 2.13 Å and 2 Fe at 2.25 Å"}, "shortest_distances_of_other_pairs_Å": {"Fe–Fe": 3.2, "Fe–Nb": 3.47, "Nb–Nb": 3.5}, "lowest_mixture_of_other_formulas": [{"formula": "FeNb2O6", "space_group": "Pbcn", "share_of_atoms": 0.75, "formation_energy_eV_per_atom": -2.718, "structure_is_from": "the Materials Project"}, {"formula": "FeF2", "space_group": "P4_2/mnm", "share_of_atoms": 0.25, "formation_energy_eV_per_atom": -2.537, "structure_is_from": "the Materials Project"}], "energy_above_that_mixture_meV_per_atom": 26}, "structure": {"cell": {"a": 6.462, "b": 3.692, "c": 6.758, "beta": 111.6}, "sites": [["Fe", "2e", 0.1399, 0.25, 0.1978], ["Nb", "2e", 0.3297, 0.25, 0.78], ["O", "2e", 0.0936, 0.25, 0.8852], ["O", "2e", 0.1884, 0.25, 0.4995], ["O", "2e", 0.581, 0.25, 0.1406], ["F", "2e", 0.6473, 0.25, 0.7534]], "relaxed_in": "r²SCAN+U (U = 2.5 eV on Fe)", "before_relaxation": {"source": "a calculated one from the Open Quantum Materials Database", "space_group": "P-1", "cell": {"a": 3.695, "b": 6.432, "c": 6.742, "alpha": 67.22, "beta": 89, "gamma": 87.37}, "sites": [["Fe", "2i", 0.2457, 0.3547, 0.196], ["Nb", "2i", 0.2455, 0.1777, 0.7762], ["O", "2i", 0.2447, 0.414, 0.8826], ["O", "2i", 0.2488, 0.3292, 0.4898], ["O", "2i", 0.2497, 0.9203, 0.1422], ["F", "2i", 0.2608, 0.8577, 0.7425]]}}, "repeats": [{"of": "relaxation and ground state", "report": ["VASP relaxed FeNbO₃F again in r²SCAN+U, from our DFT code's structure and magnetic order, with VASP's own PAW files. Our DFT code's values are in brackets.", "It has space group P2_1/m, with a = 6.455 Å (6.462 Å), b = 3.691 Å (3.692 Å), c = 6.757 Å (6.758 Å), β = 111.56° (111.60°), and no atom shifted by more than 0.010 Å within the cell.", "Formation energy: −2.604 eV per atom (−2.647).", "Volume: 12.48 Å³ per atom (12.49).", "Gap: 1.68 eV (2.22).", "Largest site moment: 3.38 μB (3.36).", "VASP's U acts within its atomic spheres, on other orbitals than our DFT code's, so the codes differ more than they would without a U. They differ most for high-spin Fe²⁺, which this crystal has: in our tests VASP's gap was then 0.4 to 0.5 eV smaller, and its formation energy about 0.2 eV per Fe higher. VASP's fitted energies for Fe, O and F were matched to our DFT code's results, so the formation energies agree partly by construction.", "The repeat ended in the magnetic order that it was started in.", "VASP can't search for the lowest filling of the d orbitals, so it was started from the one that our DFT code found, and kept that. Started from free atoms instead, it finds the same filling."], "run_times": {"this_calculation": ["The learned potential PET-OMat, finite-difference Hessian to precondition DFT's relaxation (24 atoms): 9 s on 4 vCPUs (AMD EPYC)."]}}], "notes_on_the_results": {"notes": ["DFT reaches this structure both by itself and after a learned potential has taken the relaxation's first steps. No distortion of lower symmetry was looked for, except any that an order of spins or orbitals brings, so the crystal may be unstable against one.", "The crystal's relaxation began in space group P-1 with 12 atoms in the primitive cell, and ended within 0.03 Å of the higher symmetry of space group P2_1/m.", "Through its 4 O and 2 F, Fe shares edges with 4 Fe, and corners with 6 Nb. Through its 5 O and 1 F, Nb shares edges with 2 Nb, and corners with 6 Fe and 2 Nb (Nb–O–Nb 142°).", "Occupations of the d shells' natural orbitals, out of 1 for each spin, with U = 2.5 eV on Fe: Fe, majority 1.00 × 3, 0.99, 0.98 and minority 0.98, 0.13, 0.05, 0.04, 0.03.", "The electrons with a U may settle in several states, and this is the lowest that a search found in this cell."]}, "run_times": {"relaxation_and_ground_state": ["The learned potential PET-OMat, first guess at the structure, which DFT may not use (12 atoms): 11 s on 4 vCPUs (AMD EPYC).", "Our DFT code, r²SCAN+U single point, 16 runs: from 8 s (12 atoms, 54 k-points, light settings) to 21 s (12 atoms, 54 k-points, spin-polarised, light settings) on 4 vCPUs, summing to 4.3 min.", "Our DFT code, r²SCAN+U single point, 10 runs (24 atoms, spin-polarised, light settings): from 11 s to 19 s (both of those: 36 k-points) on 16 vCPUs, summing to 2.4 min.", "Our DFT code, r²SCAN+U search for the lowest filling of the orbitals, 3 runs (spin-polarised, light settings): from 24 s (24 atoms, 8 k-points) to 57 s (12 atoms, 16 k-points) on 4 vCPUs (AMD EPYC), summing to 2.2 min.", "Our DFT code, r²SCAN+U relaxation, 8 runs (spin-polarised): from 15 s (12 atoms, 48 k-points, 6 steps) to 62 s (24 atoms, 140 k-points, 2 steps) on 16 vCPUs (AMD EPYC), summing to 3.6 min.", "Our DFT code, r²SCAN+U single point with band energies, 2 runs (24 atoms, 140 k-points, spin-polarised): 32 s (bands at 78 k-points) and 40 s (bands at 141 k-points) on 16 vCPUs (AMD EPYC).", "Together these used 2.4 vCPU-hours."]}}